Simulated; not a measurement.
{"formula": "La4IrNSe2", "space_group": "P2/m", "property": "plasma frequency and Fermi velocity", "method": {"name": "r²SCAN+rVV10", "program": "The DFT code and BoltzTraP2 26.3.1", "known_error": "In our tests on 28 metals, its plasma frequencies missed the measured ones by 13% in the median and were mostly too high, most of all in the magnets Fe and FeSn, at 1.7 and 2.6 times the measured."}, "notes": ["BoltzTraP2 interpolated the bands from 2049 irreducible k-points. The sums over the Fermi surface are at 300 K, without spin–orbit coupling. The plasma frequency is Drude's, unscreened. All electrons are taken to have one mean free path λ, which isn't calculated. Correlations that make electrons heavier are left out."], "values": {"plasma_frequency_eV": 2.21, "rms_fermi_velocity_1e5_m_per_s": 2.93, "resistivity_times_mean_free_path_1e-16_ohm_m2": 32.6, "lowest_plasma_frequency_eV": 1.9, "highest_plasma_frequency_eV": 2.63, "resistivity_times_mean_free_path_along_best_axis_1e-16_ohm_m2": 25.6, "resistivity_times_mean_free_path_along_worst_axis_1e-16_ohm_m2": 43.6}, "structure": {"cell": {"a": 6.965, "b": 4.135, "c": 7.394, "beta": 106.73}, "sites": [["La", "2m", 0.26, 0, 0.7873], ["La", "2n", 0.2703, 0.5, 0.2133], ["Ir", "1a", 0, 0, 0], ["N", "1e", 0.5, 0.5, 0], ["Se", "1f", 0, 0.5, 0.5], ["Se", "1g", 0.5, 0, 0.5]], "relaxed_in": "r²SCAN+rVV10", "starting_structure": "a calculated one from the Alexandria database"}, "ground_state": {"method": "r²SCAN+rVV10", "program": "dft", "energy_above_hull_meV_per_atom": 72, "magnetic_order": "none"}, "notes_on_the_results": {"notes": ["The plasma frequency is 2.63 eV along b, 2.04 at 6° from [10−1] and 1.90 at 2° from [101], with a root mean square of 2.21. On their own k-mesh, these sums have 0.56 states per eV and atom at the Fermi level.", "The resistivity times λ is 25.6 × 10⁻¹⁶ Ω m² along b, 33.3 at 6° from a and 43.6 at 6° from the normal to the ab plane, with a harmonic mean of 32.6."]}, "run_times": {"this_property": ["r²SCAN+rVV10 single point with band energies, 7 runs (8 atoms, 240 k-points): from 11 s (bands at 110 k-points) to 42 s (bands at 2,049 k-points) on 16 vCPUs (AMD EPYC), summing to 2.2 min.", "BoltzTraP2, band interpolation and Boltzmann transport, 4 runs (8 atoms, 3 bands): from 2 s (110 irreducible k-points) to 19 s (2,049 irreducible k-points) on 4 vCPUs (AMD EPYC), summing to 26 s.", "Together these used 37 vCPU-minutes."]}}